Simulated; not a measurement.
{"formula": "La5Sc4Ag4", "space_group": "I4/m", "property": "magnetic moments under pressure", "method": {"name": "r²SCAN, from cells of slightly less and more volume with the shape and atoms relaxed, at 0 K", "program": "dft", "known_error": "In our tests of r²SCAN on three strongly magnetic metals, the net moment's fall with pressure was within 12% of the measured one in two of them, but three times too small in YFe₂, and in 29 crystals whose d ln m/d ln V was 1 or more, another meta-GGA found no magnetic order in half, and typically differed by a factor of two in the rest."}, "caution": "The crystal's structure or ground state is in some doubt; see the notes after the results.", "structure": {"cell": {"a": 12.087, "c": 4.997}, "sites": [["La", "2a", 0, 0, 0], ["La", "8h", 0.3023, 0.3728, 0], ["Sc", "8h", 0.0954, 0.5864, 0], ["Ag", "8h", 0.0717, 0.2576, 0]], "relaxed_in": "r²SCAN", "starting_structure": "a calculated one from the Alexandria database"}, "values": {"log_moment_slope_with_log_volume": 2.08, "hydrostatic_bulk_modulus_GPa": 48.8}, "ground_state": {"method": "r²SCAN", "program": "dft", "energy_above_hull_meV_per_atom": 48, "magnetic_order": "ferromagnetic"}, "notes_on_the_results": {"notes": ["With 2% less and more volume (steps of 0.02 in ln V), and the shape and atoms relaxed, in the same magnetic order, the pressure changes by +1.01 and −0.94 GPa, which is a bulk modulus of 48.8 GPa. Each 1% of volume changes a by 0.35% and c by 0.29%.", "The integral of the spin density's size, which is 0.30 μB per atom, changes by −4.33% when squeezed and by +4.01% when stretched, so d ln m/d ln V is 2.08. The net moment changes by −0.073 and +0.059 μB per formula unit.", "The remaining notes are on the crystal's structure and ground state.", "DFT often gives a metal weak moments that the real one lacks, so this one's may not be real."]}, "run_times": {"this_property": ["r²SCAN relaxation in a fixed cell, 7 runs (13 atoms, 320 k-points, spin-polarised): from 43 s (2 steps) to 4.3 min (4 steps) on 16 vCPUs, summing to 15 min."]}}